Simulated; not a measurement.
{"formula": "Pb2TmSbO6", "space_group": "C2/c", "property": "band gap", "method": {"name": "HSE06, without phonons or spin–orbit coupling, but for the values that name the coupling", "program": "Our DFT code (and our DFT code for the ground state's spin–orbit coupling)", "known_error": "In our tests on 56 compounds of Tl, Pb or Bi, HSE06 without spin–orbit coupling missed the measured gap by 0.5 eV on average, and was usually too wide."}, "notes": ["Real 4f levels can lie within the gap, and absorb light below it.", "In our tests on 16 gaps under 4 eV, HSE06 with the coupling was 0.2 eV narrower than measured on average, and it can be 1 eV narrower in an ionic crystal.", "Coordinates of k are in the reciprocal axes of the conventional cell.", "The remaining notes are on the crystal's structure and ground state.", "Tm is calculated as trivalent, with its 4f electrons held in the core, so their moment and levels are left out. Its PAW file is pslibrary's, regenerated with an added f projector that was set by agreement with VASP.", "Tm's empty 4f level may really lie below the conduction band, and narrow the gap."], "values": {"band_gap_eV": 3.93, "gap_type": "direct", "valence_top_at": "zone-boundary point k = (1, 0, 0)", "conduction_bottom_at": "zone-boundary point k = (1, 0, 0)", "least_direct_gap_eV": 3.93, "band_gap_with_spin_orbit_eV": 3.64, "least_direct_gap_with_spin_orbit_eV": 3.64}, "structure": {"cell": {"a": 10.132, "b": 5.83, "c": 10.116, "beta": 108.8}, "sites": [["Pb", "8f", 0.1313, 0.2153, 0.628], ["Tm", "4e", 0, 0.2529, 0.25], ["Sb", "4c", 0.25, 0.25, 0], ["O", "8f", 0.1014, 0.2089, 0.0884], ["O", "8f", 0.1462, 0.0315, 0.8521], ["O", "8f", 0.1535, 0.488, 0.381]], "relaxed_in": "r²SCAN", "starting_structure": "a calculated one from the Materials Project"}, "ground_state": {"method": "r²SCAN", "program": "Our DFT code, and our DFT code for spin–orbit coupling", "energy_above_hull_meV_per_atom": 18, "band_gap_eV": 3.29, "band_gap_with_spin_orbit_eV": 3.0, "magnetic_order_without_4f_moments": "none"}, "notes_on_the_results": {"notes": ["The valence bands are as high at the zone-boundary point k = (0.5, 0.5, −0.5), to within 0.01 eV.", "The gap with spin–orbit coupling is HSE06's, less the 0.29 eV that the coupling takes from the gap in r²SCAN on this structure. That is only an estimate. The least direct gap with it is estimated in the same way. HSE06 itself wasn't run with the coupling, which the build that ran it can't add with 4f electrons in the core.", "The remaining notes are on the crystal's structure and ground state.", "The earlier builds can't add it with PAW files that hold 4f electrons in the core. The two runs' gaps are 3.00 eV with the coupling and 3.29 eV without it, and the gap that is given adds that change to the ground state's own."]}, "run_times": {"this_property": ["Our DFT code, HSE06 single point with band energies (20 atoms, 24 k-points, bands at 4 k-points): 1.9 min on 16 vCPUs (AMD EPYC)."]}}